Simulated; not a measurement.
{"formula": "C10H10O4", "space_group": "P-1", "property": "orbital make-up of the electronic states", "method": {"name": "r²SCAN+rVV10, with Löwdin's projections of the states", "program": "our DFT code", "known_error": "In our tests on 61 crystals, our DFT code and VASP agreed within 0.05 eV on a centre and 1 point on a share nine times in ten, but another choice of orbitals often changes a share by 10 to 60% of itself, and typically moves a centre by 0.1 eV, or by 0.3 for an early metal's d and 0.7 for a metal's p."}, "notes": ["Our DFT code projects the states on free atoms' orbitals, made orthogonal by Löwdin's method, and our own script averages over energy, so counts and shares are approximate.", "A shell's centre is the mean energy of the middle 80% of its filled states, over all its element's atoms, and its marks are the means around their 10% and 90% points. Its count includes its share of the bonds, so a formally empty shell has one too.", "Energies are from the valence-band top, and states are counted down to −12 eV. A shell may have gaps between its marks, so its centre is a mean and needn't be a level. Weight in a distant band can pull a mark far out, and the centre too.", "The shares of the highest filled and the lowest empty state are means over any states that are degenerate with them. Those within 0.3 eV can differ, since a flatter band nearby can outweigh that state.", "The rest of the states lies in shells that aren't named, such as most elements' outer s, or in no orbital, as between the atoms.", "The remaining notes are on the crystal's structure and ground state.", "In a crystal of molecules, the gap in r²SCAN+rVV10 was typically 35 to 45% narrower than by G₀W₀ in our tests."], "caution": "Some of these results are doubtful; see the notes after them.", "structure": {"cell": {"a": 6.771, "b": 8.151, "c": 8.335, "alpha": 77.99, "beta": 88.75, "gamma": 88.37}, "sites": [["C", "2i", 0.0394, 0.2471, 0.4651], ["C", "2i", 0.0814, 0.8259, 0.8964], ["C", "2i", 0.1201, 0.6728, 0.824], ["C", "2i", 0.1507, 0.7085, 0.6375], ["C", "2i", 0.1917, 0.3686, 0.4114], ["C", "2i", 0.2903, 0.565, 0.9122], ["C", "2i", 0.2975, 0.396, 0.8816], ["C", "2i", 0.3136, 0.4732, 0.3631], ["C", "2i", 0.3074, 0.2558, 0.8563], ["C", "2i", 0.304, 0.8392, 0.5793], ["H", "2i", -0.0166, 0.602, 0.8493], ["H", "2i", 0.0011, 0.2437, 0.5939], ["H", "2i", 0.083, 0.9757, 0.1239], ["H", "2i", 0.0953, 0.1226, 0.4553], ["H", "2i", 0.2103, 0.5924, 0.6061], ["H", "2i", 0.2754, 0.5605, 0.0439], ["H", "2i", 0.3175, 0.1304, 0.8369], ["H", "2i", 0.4194, 0.5685, 0.3225], ["H", "2i", 0.4302, 0.627, 0.8742], ["H", "2i", 0.4501, 0.9472, 0.3893], ["O", "2i", 0.0435, 0.0653, 0.1878], ["O", "2i", 0.1534, 0.8405, 0.0265], ["O", "2i", 0.3466, 0.8593, 0.4225], ["O", "2i", 0.3801, 0.9191, 0.671]], "relaxed_in": "r²SCAN+rVV10", "starting_structure": "a measured one from the Crystallography Open Database"}, "values": {"filled_shells": {"C 2p": {"electrons_per_atom": 2.7, "centre_eV": -3.88, "lower_mark_eV": -8.5, "upper_mark_eV": -0.2}, "H 1s": {"electrons_per_atom": 0.6, "centre_eV": -5.57, "lower_mark_eV": -10.0, "upper_mark_eV": -1.8}, "O 2p": {"electrons_per_atom": 4.7, "centre_eV": -3.73, "lower_mark_eV": -8.3, "upper_mark_eV": -0.8}}, "shares_within_0.3_eV_of_the_valence_band_top_percent": {"C 2p": 84, "O 2p": 10, "H 1s": 6, "the rest": 1}, "shares_within_0.3_eV_of_the_conduction_band_bottom_percent": {"C 2p": 57, "O 2p": 29, "H 1s": 4, "the rest": 10}, "shares_of_the_highest_filled_state_percent": {"C 2p": 82, "O 2p": 12, "H 1s": 6, "the rest": 1}, "shares_of_the_lowest_empty_state_percent": {"C 2p": 58, "O 2p": 27, "H 1s": 4, "the rest": 11}}, "ground_state": {"method": "r²SCAN+rVV10", "program": "our DFT code", "energy_above_hull_meV_per_atom": 326, "magnetic_order": "none"}, "notes_on_the_results": {"notes": ["What a shell has below the lowest energy that is counted, as in the 2s bands of N, O and F, is left out, so its count can be short. That limit may run through a band here, so the marks and centres of H 1s may depend on it.", "The remaining notes are on the crystal's structure and ground state.", "Its volume ends 5% smaller than in the measured structure from which it began. The calculation leaves out thermal and zero-point expansion."]}, "run_times": {"this_property": ["Our DFT code, r²SCAN+rVV10 single point with density of states (48 atoms, 48 k-points, 392-point k-mesh for the density of states): 1.7 min on 16 vCPUs (Intel Xeon)."]}}